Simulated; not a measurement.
{"formula": "KYMgSe3", "space_group": "Cmcm", "property": "orbital make-up of the electronic states", "method": {"name": "r²SCAN+rVV10, with Löwdin's projections of the states", "program": "our DFT code", "known_error": "In our tests on 61 crystals, our DFT code and VASP agreed within 0.05 eV on a centre and 1 point on a share nine times in ten, but another choice of orbitals often changes a share by 10 to 60% of itself, and typically moves a centre by 0.1 eV, or by 0.3 for an early metal's d and 0.7 for a metal's p."}, "notes": ["Our DFT code projects the states on free atoms' orbitals, made orthogonal by Löwdin's method, and our own script averages over energy, so counts and shares are approximate.", "A shell's centre is the mean energy of the middle 80% of its filled states, over all its element's atoms, and its marks are the means around their 10% and 90% points. Its count includes its share of the bonds, so a formally empty shell has one too.", "Energies are from the valence-band top, and states are counted down to −17 eV. A shell may have gaps between its marks, so its centre is a mean and needn't be a level. Weight in a distant band can pull a mark far out, and the centre too.", "The shares of the highest filled and the lowest empty state are means over any states that are degenerate with them. Those within 0.3 eV can differ, since a flatter band nearby can outweigh that state.", "The rest of the states lies in shells that aren't named, such as most elements' outer s, or in no orbital, as between the atoms. Most metals' empty p shells aren't projected on, so their neighbours' counts and shares take in part of that weight.", "The d shell of Y is wide enough to take in part of the neighbours' states, so its weight in the filled states can be too high.", "These states are calculated without spin–orbit coupling, which would split Se 4p.", "The remaining notes are on the crystal's structure and ground state.", "The gap in r²SCAN+rVV10 is typically 20 to 30% too narrow, by our tests."], "values": {"filled_shells": {"K 3p": {"electrons_per_atom": 6.0, "centre_eV": -13.13, "lower_mark_eV": -13.2, "upper_mark_eV": -13.0}, "Y 4d": {"electrons_per_atom": 1.8, "centre_eV": null, "lower_mark_eV": null, "upper_mark_eV": -1.0}, "Se 4p": {"electrons_per_atom": 5.0, "centre_eV": -1.53, "lower_mark_eV": -3.0, "upper_mark_eV": -0.4}}, "shares_within_0.3_eV_of_the_valence_band_top_percent": {"Se 4p": 96, "Y 4d": 1, "the rest": 3}, "shares_within_0.3_eV_of_the_conduction_band_bottom_percent": {"Y 4d": 82, "Se 4p": 6, "the rest": 12}, "shares_of_the_highest_filled_state_percent": {"Se 4p": 98, "the rest": 2}, "shares_of_the_lowest_empty_state_percent": {"Y 4d": 74, "Se 4p": 6, "the rest": 20}}, "structure": {"cell": {"a": 4.199, "b": 14.478, "c": 11.082}, "sites": [["K", "4c", 0, 0.2558, 0.25], ["Y", "4a", 0, 0, 0], ["Mg", "4c", 0, 0.537, 0.25], ["Se", "4c", 0, 0.9338, 0.25], ["Se", "8f", 0, 0.3714, 0.5576]], "relaxed_in": "r²SCAN+rVV10", "starting_structure": "a calculated one from the Alexandria database"}, "ground_state": {"method": "r²SCAN+rVV10", "program": "our DFT code", "energy_above_hull_meV_per_atom": 67, "magnetic_order": "none"}, "notes_on_the_results": {"notes": ["Part of Y 4d lies far down, among the s bands, which pull its lower mark down to −10.4 eV, and can pull its centre too, which comes out at −2.61 eV, so neither is given as a value.", "The highest energy at which K 3p holds most of the states is −13.04 eV, and the next band begins 0.60 eV above that."]}, "run_times": {"this_property": ["Our DFT code, r²SCAN+rVV10 single point with density of states (12 atoms, 108 k-points, 980-point k-mesh for the density of states): 50 s on 16 vCPUs (Intel Xeon)."]}}